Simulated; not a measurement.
{"step": "Mo((CH3)3CN)2(C2H4)Cl* → Mo((CH3)3CN)2Cl* + C2H4*", "face": "Mo(110)", "about": "Part of a network of reactions for the thermal atomic layer deposition of Mo on itself. The slab was cut from the crystal at rev-vdW-DF2's lattice (a = 3.149 Å), and is 6.7 Å thick, with its lowest 50% of atoms held. In rev-vdW-DF2's tests of this slab with Cl, CO and an adatom, a finer k-mesh than the energies' moved an energy of adsorption by up to 0.03 eV (1.5%), a wider cell (where the site was the same) by 0.02 eV (0.8%), and more held layers by 0.02 eV (0.9%), where the percentages are of those energies' mean size. ", "method": "Plane-wave PAW DFT in our DFT code. rev-vdW-DF2 made the structures and vibrations, from starts that learned potentials proposed, and r²SCAN+rVV10, optB88-vdW and RPBE are single points on those structures. optB88-vdW is close kin to rev-vdW-DF2, so their agreement shows little, and RPBE has no dispersion, so it binds large fragments too weakly. A star marks what is adsorbed. Each fragment is alone in its cell on a clean face, where a film that grows is crowded and rough. Energies are electronic, with no zero-point energy unless they say so. The slab is Mo100, with its lowest 50 atoms held, in a cell of 1.75 nm² by 25 Å, with a dipole correction. Its k-mesh is 2×2 shifted for structures and 3×3 for energies, which are extrapolated from a Gaussian smearing of 0.2 eV. Each energy had a search for lower electronic states. rev-vdW-DF2's also tested for a magnet, and the other methods have spin only where it found one. Wavenumbers are with the slab held still, so by the reduced mass the stretch of a bond to one of its atoms is too low, by up to about half where that atom is much the lighter. Reactants and products are each at their lowest found, and apart, from runs that aren't among those timed here. Atoms count as bonded within 1.22 times the sum of their covalent radii plus 0.1 Å, and hollows of different stacking aren't told apart.", "search": "The learned potential PET-MAD began 32 scans, and refined the lowest, which it also tried at 24 other places. Another learned potential climbed from 32 copies of the lowest tops. DFT tried 1 of the lowest paths, and a lower one may exist. Moves between sites and conformers are taken to be faster than the step. One calculator jumped between all these structures, which is the likely cause of any warning on its trajectory's energy.", "known_errors": ["Against 15 barriers of small molecules on Ru, Rh, Ir and NiAl, derived from measurements (three are those of functionals that match molecular beams, one of them RPBE), the mean absolute error was 0.41 eV (46% of the mean size) in rev-vdW-DF2, 0.50 (55%) in r²SCAN+rVV10, 0.35 (39%) in optB88-vdW and 0.16 (18%) in RPBE. On average rev-vdW-DF2 put the 7 from the gas 0.56 eV (77%) too low, the 5 splittings on the surface 0.29 eV (31%) too low and the 3 recombinations 0.28 eV (22%) too high. In rev-vdW-DF2, 29 differences between them of over 0.2 eV (0.87 on average) were 58% off, and 86% had the right sign. So rev-vdW-DF2 missed our pass mark (0.2 eV and 25%, with differences under 50% off and 85% right in sign). RPBE met it. Trends between faces are barely tested. No measured case had a halogen, a precursor or a large ligand, or was on Mo or a silicide.", "In all 26 whole reactions that were checked against tabulated enthalpies (of metal halides, carbonyls and RuO₄), all four methods put the way from the gaseous precursor to the film too far uphill, by a mean 1.6 to 1.9 eV a molecule (47% to 57% of the mean size). Their spread doesn't show this error, and how it's shared among the steps is unknown.", "A random 162 steps were searched again on PET-MAD alone, about three times as hard and from another seed. In rev-vdW-DF2 its top was over 0.1 eV lower (about 14% of a typical barrier) in 24, and that much higher in 11. Only 10 of the lower ones were converged saddles that lead to the products, and those were at most 0.5 eV lower.", "As a test of the program alone, VASP made r²SCAN+rVV10 single points on the same structures for 1099 steps of smaller fragments without spin. Its barriers differed from our DFT code's by a mean 0.004 eV (0.6% of their mean size), and by at most 0.03."], "outcome": "The top is a saddle that was converged on DFT's forces, with a negative curvature along its mode. DFT relaxations from its two sides gave the structures before and after it. Those could stop at 0.05 eV/Å, so either may be a shelf and no true minimum.", "top_above_the_reactants_eV": {"rev-vdW-DF2": 0.21, "r²SCAN+rVV10": 0.23, "optB88-vdW": 0.18, "RPBE": 0.1, "range": "0.13 eV, 72% of their mean size (0.05 eV without RPBE)"}, "reaction_energy_eV": {"rev-vdW-DF2": -0.26, "r²SCAN+rVV10": -0.31, "optB88-vdW": -0.22, "RPBE": -0.36, "range": "0.14 eV, 49% of their mean size (0.09 eV without RPBE)", "signs": "agree"}, "rates": {"about": "By transition-state theory, at kT/h over the highest in free energy of the top and the two sides, with no tunnelling, diffusion or count of equivalent paths. Where two fragments meet, a constant is per site, and is to be multiplied by both coverages. The adsorbate's atoms vibrate harmonically on a rigid slab, with imaginary modes and those under 50 cm⁻¹ raised to that, which understates the entropy of what is loosely bound.", "°C": [200, 300, 400], "forward": {"rev-vdW-DF2_zero_point_change_to_the_top_eV": -0.03, "rev-vdW-DF2_prefactor_over_the_top_at_300_°C_per_s": "1.4e+13", "log10_rate_constant_per_s": {"rev-vdW-DF2": [11.1, 11.5, 11.8], "r²SCAN+rVV10": [10.9, 11.3, 11.6], "optB88-vdW": [11.4, 11.8, 12.0], "RPBE": [12.3, 12.5, 12.7], "range": [1.4, 1.2, 1.1], "range_without_RPBE": [0.5, 0.5, 0.4]}}, "backward": {"rev-vdW-DF2_zero_point_change_to_the_top_eV": -0.01, "rev-vdW-DF2_prefactor_over_the_top_at_300_°C_per_s": "2.1e+12", "log10_rate_constant_per_s": {"rev-vdW-DF2": [7.4, 8.3, 8.9], "r²SCAN+rVV10": [6.7, 7.7, 8.4], "optB88-vdW": [8.1, 8.9, 9.4], "RPBE": [7.5, 8.4, 9.0], "range": [1.4, 1.2, 1.0], "range_without_RPBE": [1.4, 1.2, 1.0]}}}, "in_rev-vdW-DF2": {"apart": {"Mo((CH3)3CN)2(C2H4)Cl*": "Mo to 4 Mo; C to 2 Mo; C to 3 Mo; H to 1 Mo; N to 1 Mo (×2); Cl to 1 Mo", "Mo((CH3)3CN)2Cl*": "Mo to 4 Mo; N to 1 Mo; N to 2 Mo; Cl to 2 Mo", "C2H4*": "C to 2 Mo; H to 1 Mo (×2); C to 3 Mo"}, "along_the_path": {"before": {"eV_against_the_top_on_the_structures_mesh": -0.2, "parting_Mo1–C2_Å": 2.65, "bonded": "Mo to 4 Mo; C to 2 Mo (×2); N to 1 Mo (×2); Cl to 1 Mo"}, "top": {"eV_against_the_top_on_the_structures_mesh": 0.0, "parting_Mo1–C2_Å": 3.18, "bonded": "Mo to 4 Mo; C to 3 Mo; C to 2 Mo; N to 1 Mo (×2); Cl to 1 Mo"}, "after": {"eV_against_the_top_on_the_structures_mesh": -0.05, "parting_Mo1–C2_Å": 3.38, "bonded": "Mo to 4 Mo; C to 3 Mo; H to 1 Mo; C to 2 Mo; N to 1 Mo (×2); Cl to 1 Mo"}}, "at_the_top": {"bonds_to_the_slab_Å": {"Mo1–Mo(s)": [2.6, 2.76, 2.77, 3.18], "C2–Mo(s)": [2.45, 2.49, 2.49], "C5–Mo(s)": [2.2, 2.47], "N21–Mo(s)": [1.99], "N35–Mo(s)": [2.0], "Cl36–Mo(s)": [2.61]}, "own_bonds_Å": {"Mo1–H3": 2.15, "C2–C5": 1.51, "C8–C12": 1.54, "C12–C13": 1.53, "C12–C17": 1.53, "Mo1–N21": 1.93, "C12–N21": 1.47, "C22–C26": 1.54, "C26–C27": 1.53, "C26–C31": 1.53, "Mo1–N35": 1.96, "C26–N35": 1.47, "Mo1–Cl36": 2.45}, "bader_charge_e": -1.96, "bader_charges_e": {"Mo1": 1.07, "C2": -0.41, "C5": -0.37, "C8": 0.01, "C12": 0.36, "C13": 0.01, "C17": 0.0, "N21": -1.1, "C22": 0.01, "C26": 0.37, "C27": -0.01, "C31": 0.02, "N35": -1.13, "Cl36": -0.62}, "work_function_eV": {"clean": 4.84, "with_it": 3.79}, "d_band_centre_of_the_bonded_atoms_when_clean_eV": -0.2, "largest_move_of_a_slab_atom_Å": 0.25, "wavenumbers_cm-1": "247i 60 62 70 75 94 99 102 123 128 148 174 188 197 201 210 217 237 246 255 264 270 272 284 307 318 331 334 359 367 384 387 389 454 485 489 504 511 515 571 633 770 775 828 875 875 893 894 897 901 915 966 977 978 980 986 1003 1004 1035 1092 1142 1147 1179 1186 1189 1198 1252 1293 1309 1322 1333 1347 1352 1357 1379 1394 1403 1407 1416 1422 1431 1433 1438 1446 1448 1455 2461 2648 2712 2757 2770 2882 2885 2930 2935 2948 2953 2962 2971 2971 2994 2997 3004 3004 3009 3013 3022 3031", "structure_Å": "Mo1 0.00 0.00 2.17; C2 2.03 2.43 1.83; H3 1.33 1.69 2.34; H4 2.97 2.27 2.40; C5 1.45 3.81 1.91; H6 0.34 3.78 2.14; H7 1.89 4.51 2.65; C8 -1.49 -1.59 4.60; H9 -1.36 -0.50 4.71; H10 -2.11 -1.94 5.43; H11 -0.50 -2.08 4.68; C12 -2.15 -1.93 3.25; C13 -2.25 -3.45 3.11; H14 -2.73 -3.90 4.00; H15 -1.27 -3.91 2.97; H16 -2.91 -3.74 2.26; C17 -3.55 -1.30 3.22; H18 -4.17 -1.68 4.05; H19 -4.09 -1.62 2.29; H20 -3.51 -0.21 3.27; N21 -1.37 -1.35 2.15; C22 2.19 -0.52 4.62; H23 1.13 -0.64 4.88; H24 2.38 0.55 4.43; H25 2.78 -0.83 5.49; C26 2.56 -1.35 3.38; C27 4.03 -1.09 3.04; H28 4.36 -1.77 2.22; H29 4.20 -0.04 2.76; H30 4.69 -1.33 3.89; C31 2.35 -2.85 3.65; H32 1.29 -3.07 3.85; H33 2.65 -3.44 2.76; H34 2.96 -3.18 4.50; N35 1.71 -0.95 2.24; Cl36 -1.59 1.79 2.71; Mo(s) -1.16 -1.18 0.18; Mo(s) -1.90 1.53 0.13; Mo(s) 1.67 -1.06 0.25; Mo(s) 0.77 1.48 -0.04; Mo(s) 3.47 1.53 0.01; Mo(s) 2.55 4.06 0.03; Mo(s) -0.14 4.15 0.05"}}, "notes": ["Whatever has over nine atoms other than H is in a wider cell than the rest. Each energy is taken against its own cell's clean slab."], "run_times": ["a search for a fragment's poses with the learned potential PET-MAD (136 atoms): 1,384 s on 16 vCPUs (AMD EPYC).", "a search for a step's saddles with the learned potential PET-MAD (136 atoms): 3,198 s on 16 vCPUs (AMD EPYC).", "rev-vdW-DF2 search for a saddle and its ends in our DFT code, with the learned potential PET-MAD choosing the steps (136 atoms): 641 s on 16 vCPUs (AMD EPYC).", "rev-vdW-DF2 relaxation of a slab in our DFT code (100 atoms): 112 s on 16 vCPUs (AMD EPYC).", "rev-vdW-DF2 single point on a slab in our DFT code, with a search for lower electronic states, 2 runs (100 atoms): 64 to 610 s each on 16 vCPUs (AMD EPYC).", "r²SCAN+rVV10 single point on a slab in our DFT code, with a search for lower electronic states, 2 runs (100 to 136 atoms): 253 to 472 s each on 16 vCPUs (AMD EPYC).", "optB88-vdW single point on a slab in our DFT code, with a search for lower electronic states, 2 runs (100 to 136 atoms): 78 to 138 s each on 16 vCPUs (AMD EPYC).", "RPBE single point on a slab in our DFT code, with a search for lower electronic states, 2 runs (100 to 136 atoms): 63 to 115 s each on 16 vCPUs (AMD EPYC).", "searches for saddles and their ends with a learned potential, and not DFT (136 atoms): 13 s on one shared H100.", "a run of our DFT code that needed more memory (136 atoms): 925 s on 16 vCPUs (Intel Xeon).", "rev-vdW-DF2 single point on a slab in our DFT code, with a search for lower electronic states (136 atoms): 304 s on 32 vCPUs (Intel Xeon).", "rev-vdW-DF2 force constants of an adsorbate by finite differences in our DFT code, 6 runs (136 atoms): 1,511 to 4,855 s each on 16 vCPUs (AMD EPYC, Intel Xeon)."]}